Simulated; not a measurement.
{"material": "AlN with Be on 12.5% of the cation sites and Ti on 12.5% of the cation sites, stress-free", "series": ["AlN with 6 X on cation sites and 6 Ti on cation sites, in a cell of 48 formula units, stress-free: the element X changes", "AlN with n Be on cation sites and n Ti on cation sites, in a cell of 48 formula units, stress-free: the number n changes", "AlN with 6 Be on cation sites and 6 X on cation sites, in a cell of 48 formula units, stress-free: the element X changes"], "method": "Plane-wave PAW DFT in our DFT code, with static nuclei, in a neutral periodic cell of 48 formula units, Al36Be6Ti6N48. Structures were searched with the learned potential PET-MAD, which also proposed the steps, and relaxed on r²SCAN+rVV10's forces at the k-point (¼, ¼, ¼). Values in r²SCAN, PBEsol and LDA are each relaxed again in that functional, on its own lattice, and HSE06's are single points on the r²SCAN+rVV10 structures. Energies, gaps and charges are taken on four k-points that include Γ, after a search for lower electronic states, which also tries spin in the main method, and in the others if the gap is narrow. A gap is between the last filled and the first empty level there, a defect's included. The smooth cutoff is centred at 570 eV, or 510 eV in HSE06. The cell's size and c/a are free, and it keeps its hexagonal shape. The cations are in one fixed quasi-random arrangement. Coordinations are Hoppe's effective ones, with their weighted bond lengths. The dopants' and vacancies' sites aren't searched again in the reversed state, so it can differ in energy. Uniform reversal is a climbing elastic band on which the columns of atoms along c are held in step. The atoms are otherwise free. A barrier is its top over the starting state. That top wasn't tested for a second unstable direction, so a lower way may lie beside it. The polarisation is half the charge that a reversal moves along c, by Berry phases. Those phases, and the images' and the reversed state's energies, are at (¼, ¼, ¼). The steepest slope is the field along c at which the band's own path would run downhill throughout. Nothing is relaxed in a field, so it only estimates the intrinsic coercive field. Real films switch by nuclei and moving walls, at lower fields. The free path holds no atoms, and its barrier depends on the cell's size. It was searched with PET-MAD, on which its way between the saddles rests. The other methods have only the saddle that is highest in the main one.", "known_errors": ["The checks against measurements give mean differences, for r²SCAN+rVV10 unless another method is named. Our marks were set beforehand. A value's is in brackets, and changes between compositions or stresses have to be within 50% of their size, with 80% going the right way.", "The polarisation, against the remanent one of AlScN, AlBN, AlYN, AlGdN, GaScN and ZnMgO films: 7% off on 15 values (mark 10%); the changes are 37% off; 6 of 6 go the right way. This met our marks.", "The steepest slope of a uniform reversal's energy against its polarisation, in stress-free cells, against alloy films' coercive fields: 4.0 times as large on 9 values (mark 50%). This missed our marks. In clamped AlScN it's 6 times. Films switch by nuclei and moving walls.", "That slope's relative changes, against those of coercive fields: the changes are 39% off; 12 of 14 go the right way. This met our marks.", "Barriers have no measured values. Other dopants weren't checked, nor the effects of vacancies.", "VASP's r²SCAN+rVV10 differs by 1% on 6 barriers (of 228 meV per formula unit on average).", "In undoped crystals, on 24 barriers (of 409 meV per formula unit on average), the differences from the RPA are 3% for r²SCAN+rVV10, 4% for r²SCAN, 8% for PBEsol, 4% for LDA and 2% for HSE06.", "The free path is searched twice, the second time harder, and the lower sound one is kept. ", "Our DFT code warns that the Berry phases' mesh is coarse, but 2×2×4 k-points changed 7 polarisations by 0.2% at most.", "Another quasi-random arrangement of the dopants changed 12 uniform barriers by 4% on average, and 19 meV per formula unit at most."], "starting_state": {"r²SCAN+rVV10": {"a_A": 3.111, "c_A": 4.895, "c_over_a": 1.574, "mean_u": 0.3862, "least_and_most_buckling_of_a_column_A": [0.49, 0.7], "volume_per_cation_site_A3": 20.51, "by_element": {"Al": {"coordination": 4.0, "bond_A": 1.885, "bader_charge_e": 2.5}, "Ti": {"coordination": 3.9, "bond_A": 1.914, "bader_charge_e": 2.04}, "Be": {"coordination": 3.9, "bond_A": 1.815, "bader_charge_e": 1.73}, "N": {"coordination": 4.0, "bond_A": 1.882, "bader_charge_e": -2.35}}}, "gap_eV": {"r²SCAN+rVV10": 2.03, "HSE06": 2.91}}, "uniform_reversal": {"by the layered hexagonal structure": {"motion": "Each buckled layer flattens, and buckles the other way.", "barrier_meV_per_formula_unit": {"r²SCAN+rVV10": 146.9, "r²SCAN": 155.9, "PBEsol": 114.5, "LDA": 109.9, "HSE06": 146.2}, "polarisation_uC_per_cm2": {"r²SCAN+rVV10": 129.9, "r²SCAN": 129.9, "PBEsol": 128.3, "LDA": 129.6}, "steepest_slope_as_a_field_there_and_back_MV_per_cm": {"r²SCAN+rVV10": [18.5, 19.1], "r²SCAN": [19.5, 19.8], "PBEsol": [15.2, 15.8], "LDA": [15.1, 15.8]}, "reversed_state's_energy_meV_per_formula_unit": {"r²SCAN+rVV10": -1.0, "r²SCAN": -1.1, "PBEsol": -0.6, "LDA": -0.5}, "r²SCAN+rVV10": {"anions'_mean_travel_against_the_cations_A": 1.115, "effective_charge_of_an_anion_over_that_travel_e": -2.98, "images": {"charge_switched_uC_per_cm2": [0.0, 9.0, 21.0, 38.1, 61.6, 92.4, 128.6, 167.9, 198.7, 222.2, 239.2, 251.0, 259.7], "energy_meV_per_formula_unit": [0.0, 10.5, 37.6, 76.6, 116.0, 141.7, 146.8, 141.2, 116.3, 77.2, 37.9, 10.1, -1.0], "largest_force_left_eV_per_A": 0.07}}, "top": {"r²SCAN+rVV10": {"a_A": 3.27, "c_A": 4.186, "c_over_a": 1.28, "mean_u": 0.4991, "least_and_most_buckling_of_a_column_A": [-0.02, 0.05], "volume_per_cation_site_A3": 19.39, "by_element": {"Al": {"coordination": 4.5, "bond_A": 1.936, "bader_charge_e": 2.52}, "Ti": {"coordination": 4.5, "bond_A": 1.954, "bader_charge_e": 2.06}, "Be": {"coordination": 3.8, "bond_A": 1.849, "bader_charge_e": 1.75}, "N": {"coordination": 4.5, "bond_A": 1.931, "bader_charge_e": -2.37}}}, "gap_eV": {"r²SCAN+rVV10": 1.18, "HSE06": 2.09}}}}, "lowest_free_path_found": {"search": "PET-MAD relaxed 10 paths, towards 1 reversed state. The one that was kept, by its r²SCAN+rVV10 top, began as the route by the layered hexagonal structure, taken by single columns. It has 18 high summits in PET-MAD, of which r²SCAN+rVV10 refined 2.", "barrier_meV_per_formula_unit": {"r²SCAN+rVV10": 67.4, "r²SCAN": 64.0, "PBEsol": 66.3, "LDA": 69.0, "HSE06": 64.3}, "r²SCAN+rVV10": {"barrier_eV_per_cell": 3.24, "barrier_over_the_lowest_uniform_one": 0.46, "columns_at_the_top": {"under a fifth of the way": 17, "on their way": 2, "over four fifths of the way": 5}}, "top": {"r²SCAN+rVV10": {"a_A": 3.117, "c_A": 4.963, "c_over_a": 1.592, "mean_u": 0.4453, "least_and_most_buckling_of_a_column_A": [-0.73, 0.63], "volume_per_cation_site_A3": 20.88, "by_element": {"Al": {"coordination": 3.9, "bond_A": 1.881, "bader_charge_e": 2.5}, "Ti": {"coordination": 4.0, "bond_A": 1.921, "bader_charge_e": 2.05}, "Be": {"coordination": 3.7, "bond_A": 1.785, "bader_charge_e": 1.73}, "N": {"coordination": 3.9, "bond_A": 1.876, "bader_charge_e": -2.35}}}, "gap_eV": {"r²SCAN+rVV10": 1.81, "HSE06": 2.68}}}, "changes": {"from": "AlN, stress-free", "the barrier to uniform reversal by the layered hexagonal structure, in meV per formula unit": {"r²SCAN+rVV10": -79.3, "r²SCAN": -78.9, "PBEsol": -80.0, "LDA": -84.2, "HSE06": -77.4, "methods_agree_on_the_sign": "yes"}, "the barrier on the lowest free path found, in meV per formula unit": {"r²SCAN+rVV10": -27.6, "r²SCAN": -27.4, "PBEsol": -26.2, "LDA": -27.0, "HSE06": -27.7, "methods_agree_on_the_sign": "yes"}, "the polarisation that reverses by the layered hexagonal structure, in μC/cm²": {"r²SCAN+rVV10": -5.1, "r²SCAN": -4.8, "PBEsol": -5.5, "LDA": -6.4, "methods_agree_on_the_sign": "yes"}}, "r²SCAN+rVV10_structure_at_the_top_by_the_layered_hexagonal_structure": {"cell_A": [[9.811, 0.0, 0.0], [0.0, 11.328, 0.0], [0.0, 0.0, 8.372]], "fractional_positions": {"Al": "0.9968 0.9990 0.9704; 0.1711 0.2442 0.9660; 0.0043 0.1643 0.2215; 0.1685 0.4116 0.2182; 0.0013 0.9975 0.4730; 0.1723 0.2419 0.4786; 0.0042 0.1648 0.7223; 0.1698 0.4115 0.7270; 0.0004 0.4986 0.9654; 0.0002 0.6679 0.2247; 0.1731 0.9235 0.2272; 0.0012 0.4990 0.4783; 0.1693 0.7553 0.4804; 0.0006 0.6661 0.7184; 0.1753 0.9257 0.7158; 0.3344 0.1596 0.2306; 0.4965 0.4104 0.2185; 0.4965 0.2455 0.4796; 0.3357 0.5018 0.9620; 0.5006 0.7602 0.9565; 0.4958 0.9280 0.2135; 0.4958 0.7606 0.4879; 0.4951 0.9277 0.7284; 0.8321 0.2431 0.9643; 0.6634 0.1615 0.2218; 0.6616 0.9986 0.4722; 0.8331 0.2458 0.4795; 0.6641 0.1633 0.7203; 0.8307 0.4142 0.7227; 0.6614 0.4989 0.9581; 0.8297 0.7540 0.9640; 0.8302 0.9218 0.2177; 0.6626 0.4978 0.4859; 0.8334 0.7525 0.4796; 0.6603 0.6659 0.7215; 0.8291 0.9208 0.7252", "Ti": "0.1677 0.7555 0.9587; 0.4949 0.2436 0.9594; 0.3336 0.6678 0.2204; 0.3371 0.5004 0.4913; 0.8329 0.4131 0.2210; 0.6653 0.6693 0.2229", "Be": "0.3464 0.0086 0.9569; 0.3382 0.0040 0.4856; 0.3306 0.1601 0.7110; 0.5007 0.4111 0.7274; 0.3380 0.6690 0.7241; 0.6638 0.9964 0.9697", "N": "0.0010 0.9990 0.2197; 0.1674 0.2492 0.2213; 0.9999 0.1656 0.4712; 0.1661 0.4138 0.4736; 0.9999 0.9990 0.7226; 0.1721 0.2463 0.7220; 0.0004 0.1665 0.9716; 0.1678 0.4168 0.9694; 0.0033 0.5000 0.2213; 0.1641 0.7522 0.2226; 0.0011 0.6664 0.4711; 0.1719 0.9195 0.4745; 0.9996 0.4982 0.7215; 0.1733 0.7463 0.7194; 0.9947 0.6655 0.9713; 0.1636 0.9161 0.9682; 0.3316 0.0000 0.2072; 0.5013 0.2476 0.2239; 0.3348 0.1597 0.4664; 0.5005 0.4149 0.4618; 0.3330 0.0111 0.7335; 0.4983 0.2560 0.7206; 0.3340 0.1638 0.9772; 0.4981 0.4190 0.9811; 0.3310 0.4989 0.2181; 0.5018 0.7568 0.2215; 0.3350 0.6696 0.4658; 0.4898 0.9216 0.4725; 0.3387 0.5032 0.7233; 0.4927 0.7495 0.7219; 0.3395 0.6687 0.9774; 0.5071 0.9231 0.9684; 0.6661 0.9997 0.2340; 0.8335 0.2465 0.2200; 0.6671 0.1691 0.4724; 0.8326 0.4164 0.4728; 0.6661 0.0003 0.7080; 0.8345 0.2489 0.7226; 0.6687 0.1564 0.9698; 0.8311 0.4154 0.9701; 0.6634 0.4983 0.2220; 0.8345 0.7509 0.2210; 0.6637 0.6667 0.4739; 0.8351 0.9149 0.4706; 0.6603 0.4960 0.7213; 0.8314 0.7482 0.7214; 0.6642 0.6662 0.9695; 0.8262 0.9187 0.9713"}}, "run_times": ["one route's r²SCAN+rVV10 relaxations and elastic bands in our DFT code, with starts and steps from PET-MAD (96 atoms): 709 s on 8 vCPUs (AMD EPYC 9755).", "a search for paths with PET-MAD, and its r²SCAN+rVV10 saddles in our DFT code, 2 runs (96 atoms): 2,575 to 7,696 s each on 16 vCPUs (Intel Xeon 6975P-C, Intel Xeon Platinum 8375C).", "r²SCAN+rVV10 single points in our DFT code, with a search for lower electronic states and Bader charges (96 atoms): 758 s on 8 vCPUs (AMD EPYC 9755).", "the phases, bands and saddle relaxed again in r²SCAN, in our DFT code, with steps from PET-MAD (96 atoms): 389 s on 8 vCPUs (AMD EPYC 9755).", "r²SCAN single points in our DFT code, with a search for lower electronic states (96 atoms): 370 s on 8 vCPUs (AMD EPYC 9755).", "the phases, bands and saddle relaxed again in PBEsol, in our DFT code, with steps from PET-MAD (96 atoms): 365 s on 8 vCPUs (AMD EPYC 9755).", "PBEsol single points in our DFT code, with a search for lower electronic states (96 atoms): 68 s on 8 vCPUs (AMD EPYC 9755).", "the phases, bands and saddle relaxed again in LDA, in our DFT code, with steps from PET-MAD (96 atoms): 465 s on 8 vCPUs (AMD EPYC 9755).", "LDA single points in our DFT code, with a search for lower electronic states (96 atoms): 75 s on 8 vCPUs (AMD EPYC 9755).", "HSE06 single points in our DFT code, with a search for lower electronic states (96 atoms): 64 s on one H100.", "r²SCAN+rVV10 single points in our DFT code, with a search for lower electronic states and Berry phases (96 atoms): 427 s on 8 vCPUs (AMD EPYC 9755).", "r²SCAN single points in our DFT code, with a search for lower electronic states and Berry phases (96 atoms): 394 s on 8 vCPUs (AMD EPYC 9755).", "PBEsol single points in our DFT code, with a search for lower electronic states and Berry phases (96 atoms): 104 s on 8 vCPUs (AMD EPYC 9755).", "LDA single points in our DFT code, with a search for lower electronic states and Berry phases (96 atoms): 91 s on 8 vCPUs (AMD EPYC 9755)."]}